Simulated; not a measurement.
{"material": "amorphous Ge₂Ta₂O₉ on GaN", "family": "amorphous insulators on GaN and silicon carbide", "design": {"channel": "GaN", "host": "Ge", "guest": "Ta", "share": 0.5, "nitrogen": 0}, "what": "band alignment of amorphous Ge₂Ta₂O₉ on GaN(0001)", "method": "The line-up is the mean of 10 stacks in r²SCAN, and the insulator's edges are the median of 6 vibrating cells in dielectric-dependent PBE0. All were quenched with the learned potential PET-MAD. The channel's edges are HSE06's, with spin–orbit coupling. The code is our DFT code, but for the channel's lattice and spin–orbit shift and the permittivity, which are VASP's. The interfaces are abrupt, with no interlayer. A stack has a gap if r²SCAN gives it over 0.3 eV at its one k-point. The others are averaged in, and the barriers are unsound if they are the majority. The optical permittivity is from r²SCAN in VASP.", "check_against_measurements": {"summary": "Barriers for holes were compared with 18 photoemission values from three groups, mostly of simple oxides on GaN. A change of insulator within one group's values was 0.63 eV off, against 1.03 eV for predicting no change, but among the metal oxides alone it was hardly better than predicting no change. Barriers for electrons failed the same check (1.6 eV off, no better than no change), and oxynitrides, the interface's own dipole and the other properties are unchecked.", "properties": {"barrier for holes": {"bar": "missed, with an error in a change of 0.63 eV, where 0.5 was allowed and predicting no change gives 1.03", "least_change_taken_as_resolved": "0.65 eV"}}, "failed": {"barrier for electrons": "an error in a change of 1.63 eV, against a bar of 0.50 and 1.60 for predicting no change"}}, "known_limit": "Against 12 measured cases on GaN and SiC, ten of this method's conduction edges were within about 0.8 eV, as often high as low. MgO's was about 3 eV too low, and that of an oxide of Al and Ti 1.5 eV too high. So a change in the barrier for electrons between insulators was no better than predicting none.", "caveats": ["By our own rule, a cell is partly crystallised if its cations' strongest Bragg peak is over half a perfect crystal's. Glassy ones have 0.15 to 0.4 of it, and some lie between.", "The hybrid's gaps of these glasses can miss those of real films by about 2 eV either way. Silica's is 9.9 eV against a measured 8.9 (Afanas'ev and Stesmans, 2000), and MgO's barriers on GaN are 2.3 eV for holes and 0.1 for electrons, against a measured 1.2 and 2.8 (Supardan and colleagues, 2019)."], "against_photoemission": "This very pair wasn't compared. In the check's Ta₂O₅ on GaN, the insulator's conduction edge over the channel's valence edge is 0.78 eV above one group's measured value, and the barrier for holes is 0.44 eV above one group's measured value. This design may miss by another amount.", "percent_of_stacks_with_a_gap": 100.0, "channel_gap_ev": 3.154, "values": {"electron_barrier_ev": 1.667, "hole_barrier_ev": 1.638, "insulator_gap_ev": 6.459, "density_g_cm3": 5.073, "optical_permittivity": 3.1}, "standard_errors_of_sampling": {"electron_barrier_ev": 0.175, "hole_barrier_ev": 0.158, "insulator_gap_ev": 0.163, "density_g_cm3": 0.075, "optical_permittivity": 0.047}, "partly_crystallised_but_counted_with_the_rest": {"stacks": "0 of 10", "cells_of_the_glass": "0 of 6"}, "definitions": "The barrier for holes is the channel's valence edge less the insulator's, and that for electrons is the insulator's conduction edge less the channel's. By our own rule, the glass's valence edge passes over one filled level for every 20 anions, which in oxides usually puts it 0.2 to 0.7 eV under the highest, and with nitrogen can put it further. Its conduction edge passes over up to as many empty levels that are spread over fewer than ten atoms.", "run_times": ["r²SCAN and HSE06 on the channel's crystal in our DFT code (4 atoms): 11 s on 16 vCPUs (Intel Xeon).", "melt, quench and vibrations of the glass with PET-MAD, 6 runs (104 atoms): 2,083 to 2,254 s each on 4 vCPUs (AMD EPYC).", "r²SCAN relaxation of the glass in our DFT code, 6 runs (104 atoms): 156 to 1,776 s each on 16 vCPUs (AMD EPYC, Intel Xeon).", "levels of the glass in our DFT code, once with HSE06 and twice with dielectric-dependent PBE0, 6 runs (104 atoms): 282 to 1,200 s each on 16 vCPUs (AMD EPYC, Intel Xeon).", "melt and quench of the insulator on the channel with PET-MAD, 10 runs (281 atoms): 874 to 1,726 s each on 16 vCPUs (AMD EPYC, Intel Xeon).", "r²SCAN relaxation of the stack in our DFT code, 10 runs (371 atoms): 359 to 743 s each on 16 vCPUs (AMD EPYC, Intel Xeon)."]}